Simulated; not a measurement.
{"formula": "Ba4IrAuBr2", "space_group": "P2/m", "property": "Bader charges", "method": {"name": "r²SCAN+rVV10, with Bader's analysis of the density", "program": "our DFT code", "known_error": "In our tests on over 100 crystals, our DFT code's and VASP's mean charges of an element differed by 0.01 e in the median, and by about 0.3 e at most, in perchlorates, where our DFT code's match a calculation with all the electrons."}, "notes": ["A Bader charge is not an oxidation state: in a salt it's usually smaller, and in an alloy it also counts how the atoms share the space.", "Our own script averages the atoms' charges, and gives any maximum of the density on a bond between two like atoms of a non-metal or metalloid to those atoms.", "Electrons between the atoms, as in an electride, count as an atom's unless the density has a maximum there.", "The values leave out spin–orbit coupling."], "structure": {"cell": {"a": 7.807, "b": 4.498, "c": 8.532, "beta": 107.2}, "sites": [["Ba", "2m", 0.241, 0, 0.7805], ["Ba", "2n", 0.2239, 0.5, 0.2128], ["Ir", "1a", 0, 0, 0], ["Au", "1e", 0.5, 0.5, 0], ["Br", "1f", 0, 0.5, 0.5], ["Br", "1g", 0.5, 0, 0.5]], "relaxed_in": "r²SCAN+rVV10", "starting_structure": "a calculated one from the Alexandria database"}, "values": {"mean_charges_e": {"Ba": 1.23, "Ir": -1.87, "Au": -1.32, "Br": -0.87}, "mean_basin_volumes_Å3": {"Ba": 29.7, "Ir": 40.7, "Au": 41.8, "Br": 42.4}}, "ground_state": {"method": "r²SCAN+rVV10", "program": "our DFT code", "energy_above_hull_meV_per_atom": 28, "magnetic_order": "none"}, "run_times": {"this_property": ["Our DFT code, r²SCAN+rVV10 single point with Bader charges (8 atoms, 320 k-points): 21 s on 16 vCPUs (Intel Xeon)."]}}